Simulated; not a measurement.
{"formula": "WO3", "space_group": "P-42_1m", "property": "point defect", "of": {"defect": "O vacancy", "site": ["O", "4e", 0.2437, 0.7437, 0.5093]}, "method": {"name": "DD-RSH-CAM supercell at one k-point, with the atoms held where r²SCAN left them after a search in PBEsol, and corrected for its size", "program": "VASP 6.6.1, with our DFT code for the band gap and the permittivities, and pydefect 0.10.1 for the correction", "known_error": "Seven anion vacancies' levels were 0.2 eV from measured ones on average."}, "notes": ["A shallow level's depth isn't the hybrid's own, since the model takes its mass and permittivity from the study in r²SCAN.", "The remaining notes are on the crystal's structure and ground state.", "The gap in r²SCAN is typically 20 to 30% too narrow, by our tests."], "caution": "Some of these results are doubtful; see the notes after them.", "values": {"host_band_gap_eV": 3.39, "stable_charges": [2, 1, 0], "further_charges_may_be_stable": true, "transition_levels": [{"charges": "+2/+1", "above_valence_band_eV": 3.35, "below_conduction_band_eV": 0.04, "kind": "shallow donor"}, {"charges": "+1/0", "above_valence_band_eV": 3.38, "below_conduction_band_eV": 0.01, "kind": "shallow donor"}]}, "structure": {"cell": {"a": 7.563, "c": 3.901}, "sites": [["W", "4e", 0.2309, 0.7309, 0.0599], ["O", "4e", 0.2437, 0.7437, 0.5093], ["O", "8f", 0.0057, 0.2509, 0.005]], "relaxed_in": "r²SCAN", "starting_structure": "a calculated one from the Materials Project"}, "ground_state": {"method": "r²SCAN", "program": "our DFT code", "energy_above_hull_meV_per_atom": 0, "magnetic_order": "none"}, "notes_on_the_results": {"notes": ["The perfect crystal gains by a distortion that a defect or a carrier set off in another calculation, so it is probably unstable at 0 K, and these numbers are for the undistorted form.", "Charges from +2 to 0 were calculated, in a supercell of 64 atoms whose images lie 10.7 Å apart. There, at one mean-value k-point, away from Γ, VASP relaxed seven defect structures with PBEsol, and then, with r²SCAN, the best at each charge that the defect held. A relaxation stops, often at its first step in the second functional, once it is predicted to gain under 4 meV more in the first or 8 meV in the second, and that gain is counted. One that runs out of steps may have up to 50 meV left. The size correction (after Kumagai and Oba) uses a static permittivity of 11 to 32 by axis. Of two sites it is on the one that is lowest at a charge of +2, by 0.56 eV in PBEsol. Its other charges were started only there, and on another site its levels may differ.", "VASP then ran DD-RSH-CAM on two of the defect's structures and on the perfect cell, with the atoms held. Those are the states that were stable in r²SCAN or might become so, and the hybrid hasn't tested any other charge. The valence-band top is the perfect cell's highest level, moved by r²SCAN's step from its k-point to the true top, and the gap of 3.4 eV is DD-RSH-CAM's by our DFT code. These values leave out spin–orbit coupling, which narrows the ground state's gap by 0.07 eV. DD-RSH-CAM's share of exact exchange falls from 100% at short range to 19% at long range, which is the inverse of the crystal's electronic permittivity, and is half way between at 0.4 Å. Where a band edge is made of d levels whose shell isn't full, DD-RSH-CAM's gap can be far too wide: by 1 to 3 eV in the monoxides from MnO to NiO (Liu et al., 2020, J. Phys.: Condens. Matter 32, 015502). In our tests it is 0.7 eV too wide in TiO₂, whose shell is empty, and in LiCoO₂, whose cobalt has no moment, it is 6.5 eV where HSE06 gives 4.2.", "As the Fermi level rises through the gap, the defect's charge goes from +2 to +1, then 0. (+2/+1) is shallow: no deeper state of its electron was found, and a hydrogen-like model with a calculated band mass of 0.38 free-electron masses binds it by roughly 0.042 eV. (+1/0) is shallow: no deeper state of its electron was found, and a hydrogen-like model with a calculated band mass of 0.38 free-electron masses binds it by roughly 0.011 eV. No negative state was found to be stable in the gap.", "Counting from the valence-band top, the study from r²SCAN's energies, in HSE06's gap of 2.5 eV, has (+2/+1) shallow, about 0.042 eV from the conduction-band bottom by a hydrogen-like model; (+1/0) shallow, about 0.011 eV from the conduction-band bottom by a hydrogen-like model.", "At a charge of +2, its nearest W (at first 1.76 Å away) moves about 0.5 Å outwards.", "In DD-RSH-CAM some of the charge is in a band at a charge of +1, so that state is left out.", "At a charge of +2, DD-RSH-CAM leaves a force of 1.2 eV/Å, net of any in the perfect cell, on an atom, so that state might gain up to some tenths of an eV by relaxing.", "No run was made at a negative charge, since the search stops where PBEsol shows no level of the defect's own for more electrons, so such a state isn't ruled out.", "These further numbers aren't settled. A state at a charge of +1 isn't counted, since some of the charge is in a band. If it is counted, then by DD-RSH-CAM's own states, at +2 and +1, (+2/+1) lies 0.13 eV inside the conduction band. The energy of so spread an electron depends on the cell. At its one k-point, the perfect crystal's lowest empty level lies 0.29 eV above the conduction-band bottom, and the electron gains up to 0.36 eV by exchange with itself.", "Another form of this crystal is 4 meV per atom lower, so this one may be unstable to a distortion that this supercell can't hold."]}, "run_times": {"this_property": ["Our DFT code, r²SCAN DFPT permittivity and Born charges with their ground state (16 atoms, 72 k-points, further k-points of its own for the field's response): 33 s on 16 vCPUs (AMD EPYC).", "Our DFT code, RPA@r²SCAN dielectric matrix at one q-point with its ground state (16 atoms, 2 k-points, 931 empty bands, 150 eV screening cutoff): 13 s on 16 vCPUs (AMD EPYC).", "Our DFT code, DD-RSH-CAM single point (16 atoms, 54 k-points): 43 s on 16 vCPUs (AMD EPYC).", "Our DFT code, DD-RSH-CAM's screened stand-in single point with band energies (16 atoms, 54 k-points, bands at 1 k-point): 48 s on 16 vCPUs (AMD EPYC).", "Our DFT code, r²SCAN single point (16 atoms, 54 k-points): 10 s on 4 vCPUs (AMD EPYC).", "Our DFT code, HSE06 single point with band energies (16 atoms, 54 k-points, bands at 1 k-point): 31 s on 16 vCPUs (AMD EPYC).", "Our DFT code, r²SCAN single point with band energies (16 atoms, 108 k-points, bands at 4 k-points): 14 s on 4 vCPUs (AMD EPYC).", "Our DFT code, r²SCAN DFPT Γ-point phonons, permittivity and Born charges with their ground state (16 atoms, 72 k-points, further k-points of its own for the field's response): 56 s on 16 vCPUs (AMD EPYC).", "pydefect, finite-size charge corrections, 11 runs: 1 to 2 s each on 4 vCPUs, summing to 21 s.", "Its runs, timed or not, include those on the perfect crystal, and the semilocal search for the defect's structures."]}}